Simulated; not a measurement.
{"material": "amorphous SiO₂/largely crystalline HfO₂ with an oxide layer of 50% B and 50% Ce", "family": "dipole layers between amorphous silica and largely crystalline hafnia", "design": {"dopant": "B", "codopant": "Ce", "share": 50}, "added_cations_1e14_per_cm2": {"B": 3.63, "Ce": 3.63}, "method": "Learned potentials made this structure. NEP89 quenched the two films, and PET-MAD relaxed them, and then, with every mass set to 25 u, melted the middle of the stack at 5000 K, held it at 3200 K for 4.5 ps, cooled it to 1400 K in 9 ps and then to 100 K, and relaxed it. r²SCAN at 500 eV (PAW, Γ point, dipole correction) then relaxed it for up to 12 steps, towards 0.12 eV/Å. Atoms tagged 0 stayed where the potentials put them, and those tagged 2 moved as one body. The undoped stacks' and crystalline oxides' values were calculated beforehand in the DFT code, with the same PAW files. A threshold shift is the vacuum step of a blank, which is the same stack with a layer of HfO₂, less this stack's.", "check_against_measurements": "This method missed its check: for six elements, differences between mean shifts were 0.32 V off, where 0.25 was allowed and predicting no change gives 0.44. That supports a large change's direction, and not its size. The other quantities are unchecked. No measured shift was compared for B. No measured shift was compared for Ce.", "limits": "There is no silicon channel, gate metal or fixed charge, and the layer was put at the interface by hand. The potentials have no explicit long-range electrostatics. PET-MAD's energies favour large dipoles more than r²SCAN's do, so it probably exaggerates differences between layers. The slab's free faces can set its gap. The melt's height is fixed by an assumed volume for each oxide, which the added thickness mostly repeats.", "note": "This is one small glass. Its step scatters from glass to glass by 0.6 to 1.2 V, depending on the layer, so only the mean of many is a prediction. A state's shares are as the DFT code divides it among the atoms, and another division would give other shares.", "zero_of_the_shifts": "The blank only adds HfO₂ to HfO₂, which should shift nothing, yet its vacuum step lies 0.26 ± 0.05 V from that of the stack with no layer, for an unknown cause. So the zero of these shifts is unsure by about that much, and those from the blank were mostly more negative than the measured ones.", "threshold_shift_of_all_cells_V": {"mean": -0.518, "standard_error": 0.064, "cells": 124, "mean_from_the_stack_with_no_layer": -0.257}, "left_out_of_the_mean_because": "the gap was under 0.2 eV", "r2SCAN": {"vacuum_step_hafnia_less_silica_eV": -2.265, "slab_gap_eV": 0.04, "highest_filled_state_shares": {"Si": 0.05, "O": 0.94, "Hf": 0.0, "Ce": 0.0, "B": 0.0}, "lowest_empty_state_shares": {"Si": 0.0, "O": 0.04, "Hf": 0.0, "Ce": 0.96, "B": 0.0}, "threshold_shift_V": 0.47, "largest_force_left_eV_per_angstrom": 0.081, "dopants": {"B": {"effective_coordination_number": 2.98, "oxygen_bond_angstrom": 1.378, "share_of_its_oxygens_on_Si": 0.0, "share_of_its_oxygens_on_Hf": 0.91}, "Ce": {"effective_coordination_number": 5.12, "oxygen_bond_angstrom": 2.234, "share_of_its_oxygens_on_Si": 0.11, "share_of_its_oxygens_on_Hf": 1.0}}, "Si_O_Si_bridges": 46, "oxygens_on_one_Si": 4, "O_O_bonds": 0}, "structure_from_the_learned_potentials": {"cell_angstrom": [10.5, 10.5, 29.0], "elements": "Si O O Si O O Si O O O O O O O O O O O Si Si O Si O O O O Si Si O O Si O O Si Si O Si O Si Si O O O O Si Si O O O O O O O Si Si O O O Si Si Si O O Si O O O Si O O O Si O O O O Hf O O O O Hf O O O O Hf O O O O O O Hf O Hf O O Hf O O O O Hf Hf Hf Hf Hf O Hf Hf Hf Hf O Hf Hf Hf O Hf O O O O Hf O Hf O O O O O O O O O O Hf O O Hf O Hf O O O Ce O O B Ce B Ce O O O O O B O O O O O O Ce B", "tags": "0010011010001101100100001001101110110010011110000110110111001001011101011112112111121122221212222122122211212111212211221112211122121222112221121111111111111111111111", "positions_angstrom": [[9.808, 4.388, 6.055], [6.827, 3.411, 7.849], [9.528, 6.525, 12.128], [0.954, 9.727, 6.503], [6.502, 7.398, 5.507], [4.922, 6.687, 9.906], [3.009, 4.503, 9.227], [2.878, 5.903, 8.411], [8.667, 7.604, 9.833], [0.759, 0.532, 5.517], [5.803, 4.938, 6.059], [9.678, 7.114, 7.511], [5.338, 5.59, 12.301], [3.906, 1.216, 11.837], [9.866, 4.404, 7.67], [3.078, 8.363, 9.268], [9.522, 1.269, 12.042], [4.779, 7.23, 7.344], [6.358, 0.833, 6.491], [8.819, 10.446, 11.29], [8.28, 4.0, 5.661], [10.03, 7.358, 5.947], [0.396, 3.266, 5.562], [7.738, 0.859, 7.389], [6.215, 4.114, 10.346], [0.888, 8.255, 5.821], [6.811, 3.658, 6.252], [9.842, 7.679, 10.978], [2.22, 9.803, 11.225], [4.859, 0.7, 7.207], [10.4, 4.025, 9.111], [3.228, 7.346, 11.744], [3.422, 5.112, 16.201], [3.263, 0.778, 7.641], [5.801, 3.101, 9.114], [3.272, 4.855, 10.814], [3.914, 7.117, 8.687], [10.159, 9.804, 7.525], [4.635, 1.714, 13.169], [6.037, 6.415, 6.702], [4.265, 3.652, 8.668], [5.556, 0.572, 13.893], [5.881, 1.624, 9.628], [1.513, 3.89, 9.129], [4.21, 6.121, 11.261], [0.844, 1.93, 6.367], [7.196, 6.24, 7.861], [6.655, 10.052, 5.51], [10.175, 5.834, 5.381], [1.51, 1.836, 11.275], [9.689, 5.106, 10.118], [2.39, 1.992, 6.93], [0.893, 7.544, 10.504], [2.711, 0.81, 10.839], [7.415, 8.677, 5.904], [9.786, 9.163, 11.588], [9.912, 2.688, 9.9], [3.052, 0.913, 9.264], [9.21, 0.554, 8.036], [8.287, 7.394, 8.279], [0.005, 2.348, 11.353], [6.299, 2.237, 5.646], [8.869, 8.301, 5.26], [2.329, 8.278, 10.719], [10.222, 1.77, 7.567], [7.833, 4.464, 12.278], [7.588, 10.156, 12.291], [6.218, 4.242, 11.94], [7.6, 8.695, 7.546], [8.916, 0.239, 9.66], [2.43, 9.941, 7.171], [9.274, 4.981, 11.688], [0.847, 1.033, 17.521], [8.481, 4.68, 15.141], [6.218, 2.778, 20.034], [6.291, 9.027, 23.729], [3.248, 8.828, 17.603], [7.798, 5.545, 17.77], [2.793, 9.03, 23.731], [2.427, 7.79, 15.85], [5.595, 3.97, 16.428], [6.605, 4.041, 18.365], [0.451, 3.275, 19.426], [4.538, 6.624, 21.727], [6.544, 1.974, 17.847], [6.414, 5.39, 20.034], [4.536, 2.626, 23.303], [9.789, 6.588, 23.688], [1.039, 9.349, 21.918], [2.789, 3.775, 23.741], [0.97, 9.228, 14.548], [6.287, 1.333, 23.674], [8.086, 10.442, 18.195], [2.79, 10.464, 22.198], [1.032, 1.378, 21.718], [6.291, 10.464, 22.201], [4.535, 1.374, 21.717], [4.586, 10.301, 18.0], [9.791, 10.468, 22.204], [9.791, 9.032, 23.736], [8.633, 3.248, 18.987], [4.54, 9.347, 21.912], [8.04, 1.377, 21.722], [4.541, 7.88, 23.308], [1.471, 5.683, 16.195], [8.068, 6.745, 19.474], [1.037, 2.626, 23.308], [7.405, 9.87, 14.325], [6.284, 3.775, 23.731], [1.311, 7.009, 19.622], [7.828, 1.4, 19.591], [8.306, 6.56, 15.913], [8.042, 7.88, 23.308], [10.219, 6.796, 15.972], [6.288, 5.215, 22.207], [2.788, 5.216, 22.213], [4.6, 6.571, 19.567], [1.0, 3.678, 15.745], [1.04, 7.882, 23.313], [9.788, 1.336, 23.678], [5.605, 3.007, 12.808], [6.266, 0.104, 19.999], [3.622, 2.068, 14.46], [9.79, 5.218, 22.214], [8.043, 6.626, 21.726], [2.021, 1.886, 15.967], [7.518, 7.9, 14.668], [6.386, 9.989, 16.139], [8.04, 4.1, 21.921], [8.044, 9.349, 21.915], [3.116, 8.028, 19.541], [2.79, 6.587, 23.684], [1.258, 8.691, 18.175], [2.785, 1.333, 23.669], [1.039, 4.102, 21.926], [6.293, 6.585, 23.678], [6.364, 9.246, 18.169], [2.691, 10.113, 15.952], [4.535, 4.098, 21.916], [8.038, 2.629, 23.308], [9.787, 3.777, 23.74], [0.936, 1.384, 19.483], [1.263, 5.844, 18.05], [1.036, 6.629, 21.73], [7.723, 1.658, 14.939], [4.52, 1.589, 19.417], [10.268, 3.744, 12.289], [2.696, 0.535, 20.009], [2.044, 9.031, 15.358], [9.245, 2.911, 14.556], [4.483, 4.671, 16.879], [9.825, 9.303, 17.718], [6.42, 7.902, 19.715], [4.654, 4.898, 18.274], [9.81, 7.792, 19.543], [2.827, 5.621, 20.175], [4.877, 7.677, 17.714], [9.765, 3.922, 19.45], [9.775, 0.428, 19.996], [3.526, 2.139, 17.299], [9.643, 5.184, 20.007], [9.328, 9.961, 15.152], [0.504, 1.104, 14.686], [7.991, 7.965, 17.564], [5.473, 1.506, 16.025], [0.088, 10.29, 14.737]]}, "structure_after_r2SCAN": {"cell_angstrom": [10.5, 10.5, 29.0], "elements": "Si O O Si O O Si O O O O O O O O O O O Si Si O Si O O O O Si Si O O Si O O Si Si O Si O Si Si O O O O Si Si O O O O O O O Si Si O O O Si Si Si O O Si O O O Si O O O Si O O O O Hf O O O O Hf O O O O Hf O O O O O O Hf O Hf O O Hf O O O O Hf Hf Hf Hf Hf O Hf Hf Hf Hf O Hf Hf Hf O Hf O O O O Hf O Hf O O O O O O O O O O Hf O O Hf O Hf O O O Ce O O B Ce B Ce O O O O O B O O O O O O Ce B", "tags": "0010011010001101100100001001101110110010011110000110110111001001011101011112112111121122221212222122122211212111212211221112211122121222112221121111111111111111111111", "positions_angstrom": [[9.808, 4.388, 6.055], [6.827, 3.411, 7.849], [9.641, 6.608, 12.126], [0.954, 9.727, 6.503], [6.502, 7.398, 5.507], [4.921, 6.728, 9.904], [3.028, 4.51, 9.233], [2.878, 5.903, 8.411], [8.66, 7.628, 9.838], [0.759, 0.532, 5.517], [5.803, 4.938, 6.059], [9.678, 7.114, 7.511], [5.387, 5.7, 12.27], [3.951, 1.288, 11.747], [9.866, 4.404, 7.67], [3.091, 8.383, 9.252], [9.62, 1.3, 12.014], [4.779, 7.23, 7.344], [6.358, 0.833, 6.491], [8.844, 10.552, 11.221], [8.28, 4.0, 5.661], [10.03, 7.358, 5.947], [0.396, 3.266, 5.562], [7.738, 0.859, 7.389], [6.255, 4.291, 10.228], [0.888, 8.255, 5.821], [6.811, 3.658, 6.252], [9.847, 7.77, 10.96], [2.252, 9.864, 11.223], [4.859, 0.7, 7.207], [10.442, 4.065, 9.095], [3.201, 7.384, 11.737], [3.772, 5.685, 15.795], [3.263, 0.778, 7.641], [5.816, 3.153, 9.116], [3.299, 4.888, 10.82], [3.914, 7.117, 8.687], [10.159, 9.804, 7.525], [4.754, 1.901, 12.961], [6.037, 6.415, 6.702], [4.265, 3.652, 8.668], [5.658, 0.811, 13.761], [5.912, 1.715, 9.71], [1.544, 3.879, 9.122], [4.214, 6.179, 11.258], [0.844, 1.93, 6.367], [7.196, 6.24, 7.861], [6.655, 10.052, 5.51], [10.175, 5.834, 5.381], [1.56, 1.918, 11.237], [9.81, 5.205, 10.087], [2.39, 1.992, 6.93], [0.884, 7.68, 10.46], [2.729, 0.862, 10.807], [7.415, 8.677, 5.904], [9.715, 9.229, 11.614], [9.905, 2.767, 9.915], [3.06, 0.934, 9.245], [9.21, 0.554, 8.036], [8.287, 7.394, 8.279], [0.054, 2.417, 11.338], [6.299, 2.237, 5.646], [8.869, 8.301, 5.26], [2.342, 8.343, 10.695], [10.222, 1.77, 7.567], [7.908, 4.624, 12.159], [7.506, 10.411, 12.068], [6.314, 4.415, 11.809], [7.6, 8.695, 7.546], [8.964, 0.29, 9.628], [2.43, 9.941, 7.171], [9.37, 5.087, 11.638], [1.052, 1.59, 17.168], [8.851, 5.167, 14.888], [6.59, 3.402, 19.657], [6.668, 9.655, 23.347], [3.625, 9.422, 17.24], [8.181, 6.121, 17.424], [3.17, 9.657, 23.349], [2.76, 8.371, 15.498], [5.926, 4.521, 16.06], [6.959, 4.646, 17.993], [0.836, 3.889, 19.016], [4.915, 7.252, 21.345], [6.937, 2.578, 17.484], [6.784, 5.986, 19.653], [4.913, 3.254, 22.921], [10.166, 7.216, 23.306], [1.416, 9.976, 21.536], [3.166, 4.402, 23.358], [1.19, 9.768, 14.299], [6.664, 1.961, 23.292], [8.474, 11.033, 17.836], [3.167, 11.092, 21.815], [1.409, 2.006, 21.336], [6.668, 11.092, 21.819], [4.912, 2.001, 21.335], [4.93, 10.908, 17.664], [10.168, 11.096, 21.822], [10.168, 9.659, 23.354], [9.017, 3.849, 18.576], [4.918, 9.974, 21.53], [8.417, 2.005, 21.34], [4.918, 8.508, 22.925], [1.829, 6.266, 15.807], [8.443, 7.351, 19.111], [1.414, 3.254, 22.926], [7.595, 10.3, 14.081], [6.661, 4.403, 23.348], [1.693, 7.622, 19.246], [8.208, 2.007, 19.209], [8.668, 7.072, 15.592], [8.419, 8.508, 22.926], [10.566, 7.371, 15.627], [6.665, 5.842, 21.825], [3.165, 5.843, 21.831], [4.979, 7.176, 19.185], [1.296, 4.234, 15.462], [1.417, 8.51, 22.931], [10.165, 1.963, 23.296], [5.753, 3.136, 12.618], [6.645, 0.728, 19.63], [3.811, 2.465, 14.215], [10.167, 5.846, 21.832], [8.42, 7.254, 21.344], [2.327, 2.437, 15.676], [7.786, 8.364, 14.403], [6.702, 10.514, 15.895], [8.417, 4.728, 21.539], [8.421, 9.977, 21.533], [3.504, 8.632, 19.174], [3.167, 7.215, 23.302], [1.643, 9.315, 17.851], [3.162, 1.961, 23.287], [1.416, 4.729, 21.544], [6.67, 7.212, 23.296], [6.732, 9.852, 17.852], [2.939, 10.699, 15.642], [4.912, 4.725, 21.534], [8.415, 3.256, 22.926], [10.164, 4.405, 23.358], [1.283, 1.989, 19.114], [1.666, 6.479, 17.657], [1.413, 7.257, 21.348], [7.823, 2.189, 14.646], [4.87, 2.207, 19.07], [10.336, 3.832, 12.262], [3.045, 1.145, 19.63], [2.318, 9.605, 15.052], [9.533, 3.297, 14.587], [4.83, 5.262, 16.486], [10.194, 9.865, 17.32], [6.788, 8.492, 19.382], [5.023, 5.533, 17.87], [10.19, 8.394, 19.164], [3.206, 6.216, 19.789], [5.254, 8.277, 17.354], [10.143, 4.532, 19.046], [10.141, 1.051, 19.642], [3.79, 2.733, 17.021], [10.016, 5.786, 19.616], [9.558, 10.602, 14.804], [0.809, 1.655, 14.358], [8.359, 8.54, 17.227], [5.788, 2.08, 15.704], [0.342, 10.86, 14.407]]}, "run_times": ["melt and quench of 2 cells with the learned potential PET-MAD, 64 runs (166 atoms): 3,548 to 6,232 s each on 4 vCPUs (AMD EPYC, Intel Xeon).", "r²SCAN relaxation, 127 runs (166 atoms): 503 to 9,206 s each on 16 vCPUs (AMD EPYC, Intel Xeon).", "HSE06 single point, 4 runs (166 atoms): 653 to 1,732 s each on 16 vCPUs (AMD EPYC, Intel Xeon)."]}